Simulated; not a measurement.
{"formula": "Ni2Te3", "space_group": "R-3m", "property": "optical response and colour of a metal", "method": {"name": "r²SCAN+rVV10", "program": "dft", "known_error": "In our tests on 21 metals, its reflectance near 633 nm missed the measured one by 4 percentage points in the median, but by 19 to 28 in copper, TiN and AuAl₂, and in an earlier test by 38 in VN."}, "notes": ["The spectrum is that of independent particles, without local fields or spin–orbit coupling. The free electrons' damping isn't calculated, but taken as 0.1 eV. The transitions between bands are smeared by 0.1 eV, and their lifetimes, which would smooth peaks and dips, are left out.", "A reflectance is a flat surface's at normal incidence, and the colour is that of its mirror reflection in daylight. They and ε are means over polarisations. The film is free-standing and has that mean ε, and the sunlight is AM1.5G. The sphere is far smaller than the wavelength, and a value for a range is a mean over photon energy.", "Local fields would change ε most for light polarised perpendicular to its layers.", "The lowest plasmon is taken as the first energy at which ε₁ rises through zero with an ε₂ under 2, or under 5 if that zero is sharp. The strongest peak of energy loss can lie far higher. Over 8 eV ε₁ often grazes zero, so the plasmon can be many eV wide, and another zero could have counted. Its energy hasn't been tested against measurement."], "values": {"unscreened_plasma_energy_of_free_electrons_eV": 4.03, "least_unscreened_plasma_energy_over_polarisations_eV": 2.88, "polarisation_of_plasmon_and_onset": "across c", "lowest_plasmon_eV": 18.19, "interband_onset_eV": null, "reflectance_percent": {"450 nm": 54, "550 nm": 62, "633 nm": 66, "650 nm": 67}, "permittivity_at_633_nm": {"ε1": -10, "ε2": 17}, "interband_ε2": {"0.5 eV": 82, "0.75 eV": 59, "1 eV": 49, "1.25 eV": 35, "1.5 eV": 30, "2 eV": 16, "3 eV": 8.1, "5 eV": 7.1}, "plasmonic_quality_−ε1/ε2_at_633_nm": 0.62, "colour_CIELAB": {"L*": 83, "a*": -1, "b*": 7, "C*": 7}, "sunlight_absorbed_by_an_opaque_piece_percent": 34, "daylight_through_a_10_nm_film_percent": 28, "width_of_hyperbolic_range_eV": 0.0, "absorption_of_a_small_sphere_in_water_um2_per_um3": {"400 to 700 nm": 23, "700 to 1350 nm": 4.0}, "mean_interband_ε2_from_800_to_2500_nm": 49}, "structure": {"cell": {"a": 3.834, "c": 50.464}, "sites": [["Ni", "6c", 0, 0, 0.0526], ["Ni", "6c", 0, 0, 0.156], ["Te", "6c", 0, 0, 0.2548], ["Te", "6c", 0, 0, 0.3603], ["Te", "6c", 0, 0, 0.4667]], "relaxed_in": "r²SCAN+rVV10", "starting_structure": "a calculated one, made by putting other elements into a structure from the Materials Project or the Crystallography Open Database and relaxing it with the learned potential PET-OMat"}, "ground_state": {"method": "r²SCAN+rVV10", "program": "dft", "energy_above_hull_meV_per_atom": 31, "magnetic_order": "none"}, "notes_on_the_results": {"notes": ["The free electrons' plasma energy is 4.03 eV (4.5 across c and 2.9 along c). The plasmon is given for light polarised across c, where the crystal conducts best. That polarisation's ε₁ first rises through zero at 3.85 eV, but with an ε₂ of 5.4 that is too damped to count as a plasmon. The lowest zero that is sharp, or has little loss, is the plasmon at 18.19 eV.", "Up to 8 eV, the mean ε₂ of the transitions between bands has a local peak of 8.7 at 4.3 eV. For light polarised across c, the ε₂ of the transitions between bands is already over 1 at 0.3 eV, the lowest energy that is looked at, so no onset is given. A clear window, in which it stays under 1 just above the plasmon, is looked for only where the plasmon lies under 5 eV.", "At 633 nm, depending on the polarisation, it reflects 68% across c and 63% along c, a contrast of 5 points.", "Between 0.5 and 5 eV, a small sphere of it in water absorbs with its most prominent peak at 3.60 eV, where its cross-section for each volume is 51 μm² per μm³ and ε is −1.3 + 5.5i for the polarisation that absorbs most. By 5 eV that cross-section has risen further, to 64. The sphere's plasmon needs ε₁ near −3.5 and a small ε₂.", "From 4.20 eV to 5.04 eV, ε₁ is negative for one polarisation and positive for another, and that is the widest of several such stretches. But to count as hyperbolic it has to be larger in size than ε₂ in both, and no such range is 0.05 eV wide. Within that stretch it comes nearest at 4.52 eV, where ε is 1.1 + 6.8i across c and −4.2 + 9.8i along c."]}, "run_times": {"this_property": ["r²SCAN+rVV10 single point with independent-particle optics (10 atoms, 361 k-points, 167 bands, k·p interpolation between the k-points): 2.6 min on 4 vCPUs (AMD EPYC)."]}}